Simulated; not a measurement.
{"formula": "Sb", "space_group": "Pm-3m", "property": "Mössbauer parameters", "of": {"nucleus": "121Sb"}, "method": {"name": "r²SCAN+rVV10", "program": "dft", "known_error": "In our tests its isomer shifts missed 16 measured ones by 0.5 mm/s on average, and its quadrupole couplings missed 83 measured ones of various elements, three of them Sb's, by 10% in the median."}, "notes": ["The parameters are for atoms at rest.", "The isomer shift is against InSb, from the density at the nucleus by a straight line that is fitted to measured shifts. In our tests that line put InSb itself at +0.47 mm/s, and not at zero. How well it ranks similar crystals hasn't been tested.", "The values leave out spin–orbit coupling.", "The remaining notes are on the crystal's structure and ground state.", "A measured crystal that otherwise matches it is reported with a distortion to a lower symmetry, which the calculated one lacks.", "A real form can lie above another if it is made at high pressure or temperature. DFT can also misrank two forms, as r²SCAN puts rutile above anatase, and hcp Co above bcc."], "caution": "The crystal's structure or ground state is in some doubt; see the notes after the results.", "values": {"sites": {"Sb": {"isomer_shift_mm_per_s": -2.51, "quadrupole_coupling_mm_per_s": 0}}}, "structure": {"cell": {"a": 3.072}, "sites": [["Sb", "1a", 0, 0, 0]], "relaxed_in": "r²SCAN+rVV10", "starting_structure": "a calculated one from the Materials Project"}, "measured": ["The measured isomer shift of its Sb atoms is −3.02 ± 0.1 mm/s, against InSb at liquid-nitrogen temperature, by Mössbauer spectroscopy, for the crystal whose published structure has space group R-3m (Della Valle, thesis, 1971)."], "ground_state": {"method": "r²SCAN+rVV10", "program": "dft", "energy_above_hull_meV_per_atom": 46, "magnetic_order": "none"}, "notes_on_the_results": {"notes": ["By Löwdin's projections, Sb's valence shell holds 1.77 s and 3.19 p electrons. These counts move charge from anions to cations, so they compare only between sites with like neighbours, and to about 0.03 electron. In a few test crystals an s electron was worth about −19 mm/s of shift, and a p electron +1.", "The remaining notes are on the crystal's structure and ground state.", "Another structure of this formula, a measured one (COD 9009655) in space group R-3m, whose strongest bonds, judged by their lengths, form layers, lies 45 meV per atom below the crystal."]}, "run_times": {"this_property": ["r²SCAN+rVV10 single point with electric field gradients, 2 runs (1 atom): 2 s (13,718 k-points) and 4 s (37,044 k-points) on 4 vCPUs (AMD EPYC).", "r²SCAN+rVV10 single point (1 atom, 6,750 k-points): 2 s on 4 vCPUs (AMD EPYC).", "Together these used 32 vCPU-seconds."]}}